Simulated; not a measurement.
{"formula": "NiMnTi2O6", "space_group": "R3", "property": "effective masses", "method": {"name": "r²SCAN+U without spin–orbit coupling or phonons, as the bare bands' conductivity masses, averaged over each edge's carriers at 300 K", "program": "The DFT code and BoltzTraP2 26.3.1"}, "notes": ["A carrier's mass is the harmonic mean over directions.", "The distance to the next band is the least at one k-point, among the states within 0.1 eV of the edge.", "The moments are held in their order, which a real crystal may have lost at 300 K. Another order, even of nearly the same energy, can halve or double a heavy mass.", "Values are capped at 50 mₑ. A heavier mass is only rough, and the interpolation's noise can make it far too light.", "These masses can depend strongly on the U, and with the same U two codes differed by a quarter in one of our tests. Real carriers in such a crystal may hop as small polarons, which are left out.", "The remaining notes are on the crystal's structure and ground state.", "In our tests on oxides, the gap in r²SCAN with a U missed measured ones by 0.5 eV on average, and was about as often too wide as too narrow.", "r²SCAN+U can choose the wrong magnetic order, or give one to a crystal that really has none."], "caution": "Some of these results are doubtful; see the notes after them.", "values": {"electron_mass_mₑ": 12, "electron_masses_by_direction_mₑ": {"in the ab plane": 9.1, "along c": 42}, "electron_density_of_states_mass_mₑ": 20, "effective_density_of_conduction_states_at_300_K_per_cm3": 2.2e+21, "distance_to_the_next_conduction_band_of_its_spin_eV": 0.03, "hole_mass_mₑ": 11, "hole_masses_by_direction_mₑ": {"in the ab plane": 7.6, "along c": "over 50"}, "hole_density_of_states_mass_mₑ": 15, "effective_density_of_valence_states_at_300_K_per_cm3": 1.5e+21, "distance_to_the_next_valence_band_of_its_spin_eV": 0.08}, "structure": {"cell": {"a": 5.096, "c": 14.015}, "sites": [["Ni", "3a", 0, 0, 0], ["Mn", "3a", 0, 0, 0.2896], ["Ti", "3a", 0, 0, 0.5016], ["Ti", "3a", 0, 0, 0.7933], ["O", "9b", 0.0132, 0.3169, 0.4046], ["O", "9b", 0.0505, 0.6993, 0.562]], "relaxed_in": "r²SCAN+U (U = 2.4 eV on Ni, 1.7 eV on Mn and 1.4 eV on Ti)", "starting_structure": "a calculated one from the Alexandria database"}, "ground_state": {"method": "r²SCAN+U", "program": "dft", "energy_above_hull_meV_per_atom": 4, "magnetic_order": "antiferromagnetic"}, "notes_on_the_results": {"notes": ["Holes: 7.60 mₑ in the ab plane and 150 along c, with a harmonic mean of 11.1. Their density-of-states mass, with all bands and valleys, is 15.2 mₑ. At the edge's own wavevector, the next band of its spin lies 0.22 eV lower. Among the states within 0.1 eV of the edge, that vertical distance falls to about 0.08 eV.", "The magnetic cell is twice as large as the crystal's primitive cell. That folds the bands, so the next band can be the same one, brought from another wavevector."], "on_the_method": {"known_error": "We have no test on magnets or on bands as narrow as its electrons' and holes', whose masses depend strongly on the functional and the U, and whose real carriers often hop as small polarons."}}, "run_times": {"this_property": ["r²SCAN+U single point with band energies, 5 runs (20 atoms, 256 k-points, spin-polarised): from 12 s (bands at 1 k-point) to 93 s (bands at 320 k-points) on 16 vCPUs (AMD EPYC), summing to 4.0 min.", "BoltzTraP2, band interpolation and Boltzmann transport (20 atoms, 16 bands, 233 irreducible k-points): 7 s on 4 vCPUs (AMD EPYC).", "Together these used 65 vCPU-minutes."]}}